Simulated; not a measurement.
{"formula": "NbRhSn", "space_group": "F-43m", "property": "spin–orbit splittings at the band edges", "method": {"name": "r²SCAN with spin–orbit coupling", "program": "dft", "known_error": "In our tests on 11 semiconductors with no atom heavier than tellurium, r²SCAN's split-off energies were typically 5% under the measured ones (in Carrier and Wei, arXiv:cond-mat/0403409), while its gaps are usually too narrow, and its spin splittings have had only one test against measurement (Sakano et al., arXiv:1205.3005)."}, "notes": ["The bands, and so the gap, were made self-consistent with spin–orbit coupling, with no atom moved.", "The remaining notes are on the crystal's structure and ground state.", "In an intermetallic compound, boride, carbide or silicide of a transition metal, the gap in r²SCAN can be too wide as well as too narrow."], "caution": "The crystal's structure or ground state is in some doubt; see the notes after the results.", "structure": {"cell": {"a": 6.165}, "sites": [["Nb", "4a", 0, 0, 0], ["Rh", "4c", 0.25, 0.25, 0.25], ["Sn", "4b", 0.5, 0.5, 0.5]], "relaxed_in": "r²SCAN", "starting_structure": "a calculated one from the Open Quantum Materials Database"}, "values": {"r²SCAN_gap_without_the_coupling_eV": 0.88, "r²SCAN_gap_with_the_coupling_eV": 0.85, "valence_top_at": "W", "conduction_bottom_at": "X", "valence_spin_splitting_meV": 64, "conduction_spin_splitting_meV": 0, "conduction_spin_splitting_coefficient_α_eV_Å": "under 0.05"}, "ground_state": {"method": "r²SCAN", "program": "dft", "energy_above_hull_meV_per_atom": 0, "magnetic_order": "none"}, "notes_on_the_results": {"notes": ["Without the coupling, neither edge is a threefold level that lies clear of the other bands, so no split-off energy is given.", "Spins at the valence edge: the band's two branches lie 64 meV apart. The edge is a valley away from the k-points at which time reversal makes them meet, so it has no linear coefficient. Of such points the band comes nearest to the edge at L, 139 meV lower, near which its branches part by 2αk, with α of 0.11 eV Å along [1 1 1] and next to nothing across it.", "Spins at the conduction edge: the band's two branches lie within 1 meV of each other. Near X they have no splitting that is linear in k, or one with a coefficient under 0.05 eV Å.", "The remaining notes are on the crystal's structure and ground state.", "Learned potentials relaxed some other structures of this formula and put them higher, and DFT didn't calculate them, so one may still be lower."]}, "run_times": {"this_property": ["r²SCAN+SOC single point with band energies (3 atoms, 6×6×6 k-mesh, with a search for the band edges over many further k-points): 11 s on 4 vCPUs (AMD EPYC)."]}}